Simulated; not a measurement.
{"formula": "CaAu(SeO3)2", "space_group": "C2/c", "property": "refractive index and optical absorption", "method": {"name": "r²SCAN by independent particles, moved to HSE06's gap, without excitons, local fields, phonons or spin–orbit coupling", "program": "dft", "known_error": "We have no test on magnets, and in our tests on 54 other crystals with direct gaps over 1.2 eV, it missed the refractive index measured below the gap by 3% on average."}, "notes": ["The onsets share the error of HSE06's gap. We have no test on such magnets, and in our tests on 44 magnetic insulators of 3d metals HSE06 missed the measured gap by 0.7 eV on average.", "The remaining notes are on the crystal's structure and ground state.", "r²SCAN can choose the wrong magnetic order, or give one to a crystal that really has none."], "caution": "Some of these results are doubtful; see the notes after them.", "structure": {"cell": {"a": 7.769, "b": 5.279, "c": 14.976, "beta": 92.55}, "sites": [["Ca", "4e", 0, 0.0724, 0.25], ["Au", "4a", 0, 0, 0], ["Se", "8f", 0.1341, 0.5024, 0.1084], ["O", "8f", -0.0315, 0.2101, 0.878], ["O", "8f", 0.0419, 0.2988, 0.4023], ["O", "8f", 0.2008, 0.4332, 0.2127]], "relaxed_in": "r²SCAN", "starting_structure": "a calculated one from the Open Quantum Materials Database"}, "values": {"refractive_index_at_long_wavelengths": 1.98, "electronic_permittivity": 3.93, "refractive_index_at_589_nm": 2.15, "refractive_index_at_589_nm_by_polarisation": {"at 22° from a": 1.85, "at 24° from c": 2.06, "along b": 2.5}, "birefringence_at_long_wavelengths": 0.309, "birefringence_at_589_nm": 0.658, "abbe_number": null, "onset_of_direct_absorption_at_1_per_μm_eV": 2.36, "onset_above_band_gap_eV": 0.03, "onset_of_direct_absorption_at_10_per_μm_eV": 2.36, "direct_absorption_at_589_nm_per_μm": 0, "efficiency_of_an_ideal_solar_cell_0.5_μm_thick_by_direct_absorption_percent": 3.8}, "ground_state": {"method": "r²SCAN", "program": "dft", "energy_above_hull_meV_per_atom": 88, "magnetic_order": "antiferromagnetic"}, "notes_on_the_results": {"notes": ["Every transition is moved up by 1.26 eV, which makes the least direct gap 2.36 eV, as in HSE06. The band gap in HSE06 is 2.33 eV, and without phonons nothing is absorbed between the two.", "The transition across r²SCAN's least direct gap is weak: its Kane energy 2|p|²/m is 0.10 eV, as a mean over polarisations. Several states lie at each end, and the Kane energy is summed over those at one end. The first transition at that point whose mean Kane energy is 1 eV or more lies 2.78 eV higher. But absorption is strong just above that gap, so the transition across the least direct gap doesn't describe the edge.", "Some polarisation reaches 1 per μm at 2.36 eV, but from 2.52 to 3.51 eV none does, and only at 4.06 eV do they all. The first polarisation lies along b and the last at 11° from a, 90° apart. In between, the strongest absorption falls back to 0.00 per μm, at 2.62 eV.", "Up to 9 eV, the mean ε₂, smoothed by 0.1 eV, has peaks of 1.6 at 4.6 eV, 2.5 at 5.2 eV and 4.1 at 7.9 eV.", "The mean index doesn't rise from 656 nm to 486, where it is 2.08 and 1.72, so it has no Abbe number.", "Sunlight (AM1.5G) offers 8.5 mA/cm² above the band gap of 2.33 eV, of which a film 500 nm thick on a mirror, with no reflection at its front, absorbs 2.1. With only the radiative loss of a perfect absorber with that gap, a film's efficiency would be 3.8%. That is as uncertain as the absorption near the edge.", "The shift exceeds the gap that it corrects, so the strength of the absorption near the edge is uncertain. Where that absorption is strong, the index is uncertain too, even at long wavelengths. In a magnet one shift for all transitions is crude, and those within an ion's own shell, which colour many such crystals, are missing. Local fields, which are strong in a molecule or a molecular ion, would lower the index most along its bonds, and can halve the birefringence. If p, d or f levels of Au form a band edge, spin–orbit coupling mixes them, which can brighten a weak or forbidden transition, though not one that parity forbids, and can shrink the spread between polarisations.", "A weaker band lies below the main absorption, and the onset at 1 per μm may be either's.", "The remaining notes are on the crystal's structure and ground state.", "Without a U, the gap in r²SCAN of a compound with moments on an open d shell can be several times too narrow."]}, "run_times": {"this_property": ["HSE06 single point with band energies (40 atoms, 18 k-points, bands at 8 k-points, spin-polarised): 2.3 min on 32 vCPUs (Intel Xeon).", "r²SCAN single point with independent-particle optics (40 atoms, 64 k-points, 341 bands, k·p interpolation between the k-points, spin-polarised): 2.1 min on 16 vCPUs (AMD EPYC).", "r²SCAN single point with independent-particle optics (40 atoms, 64 k-points, 1 k-point for the optics, 72 empty bands, spin-polarised): 62 s on 16 vCPUs (AMD EPYC).", "Together these used 2.1 vCPU-hours."]}}